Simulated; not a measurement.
{"formula": "C12H8Cl2N4Ni", "space_group": "P2_1/c", "property": "relaxed structure and formation energy", "method": {"name": "r²SCAN+rVV10", "program": "dft", "known_error": "On molecular and organic crystals with hydrogen in our tests, none with a Hubbard U, it put 14 formation energies 0.1 eV per atom below their measured enthalpies, and made volumes 5% too small, on average. Its competing phases and elements may have used any of our builds. Put on one zero, their energies agreed within 0.13 meV per atom in nine of ten, but about one magnetic run in fifty ended in another state."}, "notes": ["The hull is built from a list of measured and predicted phases of these elements, in the same method. Most of those were relaxed by a learned potential and then loosely by DFT, which in a few left the potential's cell as it was.", "In our tests the cohesive energies of 22 transition metals missed by 0.4 eV per atom on average, and a compound carries its elements' errors in proportion.", "The formation energy leaves out zero-point energy, which matters with so much hydrogen.", "An organic compound can lie far above the hull and still keep, since its bonds change only over high barriers.", "The groups are judged by their atoms' distances, and leave out bonds to metals.", "A label such as C1 counts that element's sites, in the structure's order.", "The formation energy is relative to ferromagnetic fcc Ni, graphite, N₂ molecules, H₂ molecules and Cl₂ molecules.", "Our list of phases has no other structure of this formula, so none was compared.", "Without a U, the gap in r²SCAN+rVV10 of a compound with moments on an open d shell can be several times too narrow.", "r²SCAN+rVV10 can choose the wrong magnetic order, or give one to a crystal that really has none."], "caution": "Some of these results are doubtful; see the notes after them.", "values": {"formation_energy_eV_per_atom": -0.039, "energy_above_hull_meV_per_atom": 280, "cohesive_energy_eV_per_atom": 5.15, "band_gap_eV": 2.04, "gap_is_direct": false, "least_direct_gap_eV": 2.32, "density_g_per_cm3": 1.77, "volume_Å3_per_atom": 11.73, "magnetic_order": "ferromagnetic", "kind_of_order_is_decided_in_this_method": false, "net_moment_μB_per_formula_unit": 2.0, "covalent_groups_of_non_metals_per_formula_unit": {"C6H4N2": 2}, "dimensions_of_bonding": 1, "is_polar": false, "nearest_neighbours_Å": {"C–H": 1.08, "C–N": 1.16, "C–C": 1.38, "Ni–N": 2.09, "Ni–Cl": 2.4}, "neighbours": {"Ni": "2 N at 2.09 Å (180° apart) and 4 Cl (2 at 2.40 and 2 at 2.45 Å) [NiN₂Cl₄ octahedron, angles 86 to 94°]", "C1 and C3": "1 H at 1.08 Å, 1 N at 1.34 Å and 1 C at 1.38 Å (N–C–C 123°)", "C2 and C5": "1 H at 1.08 Å and 2 C at 1.38 to 1.40 Å (C–C–C 118 to 119°)", "C4": "3 C (1 at 1.39, 1 at 1.40 and 1 at 1.43 Å)", "C6": "1 N at 1.16 Å and 1 C at 1.43 Å (N–C–C 176°)", "N1": "2 C at 1.34 Å (118° apart) and 1 Ni at 2.09 Å", "N2": "1 C at 1.16 Å", "H1, H2, H3 and H4": "1 C at 1.08 Å", "Cl": "2 Ni at 2.40 and 2.45 Å (94° apart)"}, "shortest_distances_of_other_pairs_Å": {"Ni–Ni": 3.55}, "lowest_mixture_of_other_formulas": [{"formula": "Ni(NH3)2Cl2", "space_group": "C2", "share_of_atoms": 0.407, "formation_energy_eV_per_atom": -0.678, "structure_is_from": "the Materials Project"}, {"formula": "C", "share_of_atoms": 0.407}, {"formula": "C3H6N6", "space_group": "P2_1/c", "share_of_atoms": 0.185, "formation_energy_eV_per_atom": -0.23}], "energy_above_that_mixture_meV_per_atom": 280}, "structure": {"cell": {"a": 3.549, "b": 6.923, "c": 25.778, "beta": 90.75}, "sites": [["Ni", "2a", 0, 0, 0], ["C", "4e", -0.0458, 0.1514, 0.5681], ["C", "4e", 0.0024, 0.0349, 0.6112], ["C", "4e", 0.1214, 0.0771, 0.1142], ["C", "4e", 0.1273, 0.119, 0.6575], ["C", "4e", 0.1838, 0.1816, 0.1593], ["C", "4e", 0.2045, -0.002, 0.7011], ["N", "4e", 0.0164, 0.1579, 0.069], ["N", "4e", 0.2734, 0.6083, 0.2344], ["H", "4e", 0.1383, 0.5904, 0.9685], ["H", "4e", -0.053, 0.6182, 0.108], ["H", "4e", 0.1665, 0.5773, 0.6135], ["H", "4e", 0.2777, 0.1114, 0.1946], ["Cl", "4e", 0.4858, 0.2042, 0.9669]], "relaxed_in": "r²SCAN+rVV10", "before_relaxation": {"source": "a measured one from the Crystallography Open Database", "space_group": "P2_1/c", "cell": {"a": 3.589, "b": 7.167, "c": 26.539, "beta": 95.29}, "sites": [["Ni", "2a", 0, 0, 0], ["C", "4e", 0.0308, 0.1626, 0.5667], ["C", "4e", 0.0727, 0.0534, 0.6103], ["C", "4e", 0.1132, 0.0678, 0.1138], ["C", "4e", 0.1397, 0.1377, 0.6569], ["C", "4e", 0.1599, 0.171, 0.1597], ["C", "4e", 0.1905, 0.017, 0.7026], ["N", "4e", 0.0513, 0.1532, 0.0687], ["N", "4e", 0.2514, 0.5809, 0.236], ["H", "4e", 0.0139, 0.6029, 0.965], ["H", "4e", 0.0542, 0.5854, 0.1094], ["H", "4e", 0.1241, 0.5656, 0.615], ["H", "4e", 0.1973, 0.1129, 0.1941], ["Cl", "4e", 0.4693, 0.1998, 0.9667]]}}, "measured": ["Measured at 298 K: a = 3.589 Å, b = 7.167 Å, c = 26.539 Å and β = 95.29° (Zhao et al., CrystEngComm, 2017; COD 7227898). The relaxed volume is 6.8% smaller. In the measured cell, the relaxed fractional coordinates put every atom but H within 0.30 Å of its measured place, and every H within 0.46 Å. A measured place of H is often rough, above all where it was found with X-rays, which hardly see H and put it too near the atom that it is bonded to."], "notes_on_the_results": {"notes": ["DFT reaches this structure both by itself and after a learned potential has taken the relaxation's first steps. No distortion of lower symmetry was looked for, except any that an order of spins or orbitals brings, so the crystal may be unstable against one.", "Another state ties with parallel spins, which are shown by convention.", "Its volume ends 7% smaller than in the measured structure from which it began. The calculation leaves out thermal and zero-point expansion.", "Through its 2 N and 4 Cl, Ni shares edges with 2 Ni. That count leaves out C.", "The strongest bonds, judged by their lengths, form chains, and the shortest contact between those is H–H at 2.25 Å. Between atoms other than H it is C–N at 3.24 Å.", "The magnetic order is undecided, since the lowest states are too close to rank with confidence.", "The band gap is indirect, from Γ to a point near k = (0.5, 0.37, 0). Both edges of the gap belong to the majority spin. The least direct gap within one spin lies at a point near k = (0.5, 0.43, 0). Here k is in the reciprocal axes of the conventional cell."]}, "run_times": {"relaxation_and_ground_state": ["The learned potential PET-OMat, first guess at the structure, which DFT may not use (54 atoms): 16 s on 4 vCPUs (Intel Xeon).", "r²SCAN+rVV10 single point, 15 runs: from 7 s (54 atoms, 18 k-points, light settings) to 45 s (108 atoms, 18 k-points, spin-polarised, light settings) on 16 vCPUs (AMD EPYC), summing to 4.9 min.", "r²SCAN+rVV10 relaxation, 6 runs (spin-polarised): from 23 s (54 atoms, 20 k-points, 2 steps) to 1.8 min (108 atoms, 32 k-points, 2 steps) on 16 vCPUs (AMD EPYC), summing to 5.8 min.", "r²SCAN+rVV10 single point with band energies, 3 runs (54 atoms, 64 k-points, spin-polarised): from 38 s (bands at 9 k-points) to 60 s (bands at 55 k-points) on 16 vCPUs (AMD EPYC), summing to 2.4 min.", "Together these used 3.5 vCPU-hours."]}}